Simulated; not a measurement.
{"step": "CH3NC(CH3)NCH2* → CH3NC(CH3)NCH* + H*", "face": "CoAl(110)", "about": "Part of a network of reactions for the thermal atomic layer deposition of CoAl on itself. The slab was cut from the crystal at rev-vdW-DF2's lattice (a = 2.839 Å), and is 6.2 Å thick, with its lowest 50% of atoms held and Al and Co outermost. It's the face that NiAl and RhAl have lowest in rev-vdW-DF2, and its surface energy is 5% above that of CoAl's own lowest, (210), at the middle of the film's range of chemical potentials. In rev-vdW-DF2's tests of this slab with Cl, CO and an adatom, a finer k-mesh than the energies' moved an energy of adsorption by up to 0.02 eV (0.8%), a wider cell (where the site was the same) by 0.006 eV (0.3%), and more held layers by 0.04 eV (1.9%), where the percentages are of those energies' mean size. The clean slab has no moment in rev-vdW-DF2, but r²SCAN+rVV10 has a magnetic state that is 41 meV an atom lower, which isn't used.", "method": "Plane-wave PAW DFT in our DFT code. rev-vdW-DF2 made the structures and vibrations, from starts that learned potentials proposed, and r²SCAN+rVV10, optB88-vdW and RPBE are single points on those structures. optB88-vdW is close kin to rev-vdW-DF2, so their agreement shows little, and RPBE has no dispersion, so it binds large fragments too weakly. A star marks what is adsorbed. Each fragment is alone in its cell on a clean face, where a film that grows is crowded and rough. Energies are electronic, with no zero-point energy unless they say so. The slab is Al32Co32, with its lowest 32 atoms held, in a cell of 0.91 nm² by 22.5 Å, with a dipole correction. Its k-mesh is 2×2 shifted for structures and 3×3 shifted for energies, which are extrapolated from a Gaussian smearing of 0.2 eV. Each energy had a search for lower electronic states. rev-vdW-DF2's also tested for a magnet, and the other methods have spin only where it found one. Wavenumbers are with the slab held still, so by the reduced mass the stretch of a bond to one of its atoms is too low, by up to about half where that atom is much the lighter. Reactants and products are each at their lowest found, and apart, from runs that aren't among those timed here. Free molecules and solids were relaxed in rev-vdW-DF2 too, in cells and meshes of their own, and each method has one cutoff for them and the slab. Atoms count as bonded within 1.22 times the sum of their covalent radii plus 0.1 Å, and hollows of different stacking aren't told apart.", "search": "The learned potential PET-MAD began 18 scans and 40 guesses with the bonds half made, and refined the lowest, which it also tried at 24 other places. Another learned potential climbed from 32 copies of the lowest tops. DFT tried 3 of the lowest paths, and a lower one may exist. Moves between sites and conformers are taken to be faster than the step. One calculator jumped between all these structures, which is the likely cause of any warning on its trajectory's energy.", "known_errors": ["Against 15 barriers of small molecules on Ru, Rh, Ir and NiAl, derived from measurements (three are those of functionals that match molecular beams, one of them RPBE), the mean absolute error was 0.41 eV (46% of the mean size) in rev-vdW-DF2, 0.50 (55%) in r²SCAN+rVV10, 0.35 (39%) in optB88-vdW and 0.16 (18%) in RPBE. On average rev-vdW-DF2 put the 7 from the gas 0.56 eV (77%) too low, the 5 splittings on the surface 0.29 eV (31%) too low and the 3 recombinations 0.28 eV (22%) too high. In rev-vdW-DF2, 29 differences between them of over 0.2 eV (0.87 on average) were 58% off, and 86% had the right sign. So rev-vdW-DF2 missed our pass mark (0.2 eV and 25%, with differences under 50% off and 85% right in sign). RPBE met it. Trends between faces are barely tested. No measured case had a halogen, a precursor or a large ligand, or was on Mo or a silicide.", "A random 162 steps were searched again on PET-MAD alone, about three times as hard and from another seed. In rev-vdW-DF2 its top was over 0.1 eV lower (about 14% of a typical barrier) in 24, and that much higher in 11. Only 10 of the lower ones were converged saddles that lead to the products, and those were at most 0.5 eV lower.", "As a test of the program alone, VASP made r²SCAN+rVV10 single points on the same structures for 1099 steps of smaller fragments without spin. Its barriers differed from our DFT code's by a mean 0.004 eV (0.6% of their mean size), and by at most 0.03."], "outcome": "The top is a saddle that was converged on DFT's forces, with a negative curvature along its mode. DFT relaxations from its two sides gave the structures before and after it. Those could stop at 0.05 eV/Å, so either may be a shelf and no true minimum.", "top_above_the_reactants_eV": {"rev-vdW-DF2": 0.24, "r²SCAN+rVV10": 0.19, "optB88-vdW": 0.28, "RPBE": -0.05, "range": "0.33 eV, 174% of their mean size (0.09 eV without RPBE)"}, "top_above_the_free_molecule_eV": {"rev-vdW-DF2": -2.79, "r²SCAN+rVV10": -3.18, "optB88-vdW": -2.67, "RPBE": -1.27, "range": "1.91 eV, 77% of their mean size (0.51 eV without RPBE)", "signs": "agree"}, "reaction_energy_eV": {"rev-vdW-DF2": -0.37, "r²SCAN+rVV10": -0.44, "optB88-vdW": -0.35, "RPBE": -0.67, "range": "0.32 eV, 70% of their mean size (0.09 eV without RPBE)", "signs": "agree"}, "rates": {"about": "By transition-state theory, at kT/h over the highest in free energy of the top and the two sides, with no tunnelling, diffusion or count of equivalent paths. Where two fragments meet, a constant is per site, and is to be multiplied by both coverages. The adsorbate's atoms vibrate harmonically on a rigid slab, with imaginary modes and those under 50 cm⁻¹ raised to that, which understates the entropy of what is loosely bound.", "°C": [200, 300, 400], "forward": {"rev-vdW-DF2_zero_point_change_to_the_top_eV": -0.14, "rev-vdW-DF2_prefactor_over_the_top_at_300_°C_per_s": "1.8e+14", "log10_rate_constant_per_s": {"rev-vdW-DF2": [13.0, 13.1, 13.1], "r²SCAN+rVV10": [13.0, 13.1, 13.1], "optB88-vdW": [12.6, 13.0, 13.1], "RPBE": [13.0, 13.1, 13.1], "range": [0.4, 0.1, 0.0], "range_without_RPBE": [0.4, 0.1, 0.0]}}, "backward": {"rev-vdW-DF2_zero_point_change_to_the_top_eV": 0.01, "rev-vdW-DF2_prefactor_over_the_top_at_300_°C_per_s": "5.9e+12", "log10_rate_constant_per_s": {"rev-vdW-DF2": [6.0, 7.0, 7.7], "r²SCAN+rVV10": [5.3, 6.4, 7.2], "optB88-vdW": [5.9, 7.1, 7.9], "RPBE": [2.8, 4.4, 5.4], "range": [3.2, 2.7, 2.5], "range_without_RPBE": [0.7, 0.7, 0.7]}}, "from_the_gas": {"about": "Of an ideal gas that is trapped at every collision, and then either leaves or takes this step, on 15 sites a nm².", "collisions_per_site_and_s_at_10_Pa": [8800.0, 8000.0, 7400.0], "log10_chance_per_collision": {"rev-vdW-DF2": [0.0, 0.0, 0.0], "r²SCAN+rVV10": [0.0, 0.0, 0.0], "optB88-vdW": [0.0, 0.0, 0.0], "RPBE": [0.0, 0.0, 0.0], "range": [0.0, 0.0, 0.0], "range_without_RPBE": [0.0, 0.0, 0.0]}}}, "in_rev-vdW-DF2": {"apart": {"CH3NC(CH3)NCH2*": "C to 1 Co (×2); N to 1 Al and 1 Co (×2)", "CH3NC(CH3)NCH*": "C to 1 Al and 2 Co; N to 1 Al and 1 Co; N to 1 Al", "H*": "H to 2 Co"}, "along_the_path": {"before": {"eV_against_the_top_on_the_structures_mesh": -0.1, "parting_C1–H2_Å": 1.21, "bonded": "C to 1 Al and 2 Co; H to 1 Co; N to 1 Al and 1 Co; N to 1 Al"}, "top": {"eV_against_the_top_on_the_structures_mesh": 0.0, "parting_C1–H2_Å": 1.55, "bonded": "C to 1 Al and 2 Co; H to 1 Co; N to 1 Al and 1 Co; N to 1 Al"}, "after": {"eV_against_the_top_on_the_structures_mesh": -0.49, "parting_C1–H2_Å": 2.75, "bonded": "C to 1 Al and 2 Co; H to 2 Co; N to 1 Al and 1 Co; N to 1 Al"}}, "at_the_top": {"bonds_to_the_slab_Å": {"C1–Co(s)": [1.94, 2.04], "C1–Al(s)": [2.4], "H2–Co(s)": [1.52], "N4–Co(s)": [1.96], "N4–Al(s)": [2.05], "N10–Al(s)": [2.02]}, "own_bonds_Å": {"C1–N4": 1.4, "N4–C5": 1.38, "C5–C6": 1.49, "C5–N10": 1.3, "N10–C11": 1.46}, "bader_charge_e": -1.26, "bader_charges_e": {"C1": -0.05, "N4": -1.35, "C5": 1.01, "C6": 0.02, "N10": -1.32, "C11": 0.33}, "work_function_eV": {"clean": 5.0, "with_it": 3.38}, "d_band_centre_of_the_bonded_atoms_when_clean_eV": -0.72, "largest_move_of_a_slab_atom_Å": 0.19, "wavenumbers_cm-1": "700i 52 75 98 130 139 213 235 270 312 318 369 513 545 567 592 652 810 906 957 995 1054 1082 1125 1187 1209 1325 1348 1386 1415 1427 1434 1441 1564 1862 2912 2928 2934 2978 2987 3003 3049", "structure_Å": "C1 0.00 0.00 1.36; H2 -1.22 -0.95 1.39; H3 0.58 -0.36 2.23; N4 -0.47 1.31 1.46; C5 -0.35 2.21 2.50; C6 -0.58 1.76 3.91; H7 0.11 2.24 4.60; H8 -1.61 2.03 4.21; H9 -0.48 0.67 3.99; N10 -0.18 3.45 2.13; C11 -0.25 4.53 3.11; H12 -1.17 4.49 3.71; H13 0.62 4.51 3.78; H14 -0.24 5.49 2.56; Al(s) 1.65 -1.00 -0.07; Co(s) 0.69 1.23 -0.12; Co(s) -0.86 -0.96 -0.09; Al(s) -1.86 1.47 -0.03; Al(s) -0.08 3.75 0.14"}}, "notes": ["No barrier was sought between the gas and its adsorbed state.", "In RPBE the top lies below the reactants or the products, so the barrier is only the rise to the higher of those."], "run_times": ["a search for a fragment's poses with the learned potential PET-MAD (78 atoms): 536 s on 16 vCPUs (AMD EPYC).", "a search for a step's saddles with the learned potential PET-MAD (78 atoms): 367 s on 16 vCPUs (AMD EPYC).", "rev-vdW-DF2 search for a saddle and its ends in our DFT code, with the learned potential PET-MAD choosing the steps (78 atoms): 1,334 s on 16 vCPUs (Intel Xeon).", "rev-vdW-DF2 relaxation of a slab in our DFT code (64 atoms): 17 s on 16 vCPUs (AMD EPYC).", "rev-vdW-DF2 single point on a slab in our DFT code, with a search for lower electronic states, 3 runs (64 to 78 atoms): 11 to 285 s each on 16 vCPUs (AMD EPYC).", "r²SCAN+rVV10 single point on a slab in our DFT code, with a search for lower electronic states, 2 runs (64 to 78 atoms): 62 to 71 s each on 16 vCPUs (AMD EPYC).", "optB88-vdW single point on a slab in our DFT code, with a search for lower electronic states, 2 runs (64 to 78 atoms): 23 to 27 s each on 16 vCPUs (AMD EPYC).", "RPBE single point on a slab in our DFT code, with a search for lower electronic states, 2 runs (64 to 78 atoms): 15 to 27 s each on 16 vCPUs (AMD EPYC).", "searches for saddles and their ends with a learned potential, and not DFT (78 atoms): 18 s on one shared H100.", "rev-vdW-DF2 force constants of an adsorbate by finite differences in our DFT code, 3 runs (78 atoms): 282 to 600 s each on 16 vCPUs (AMD EPYC, Intel Xeon)."]}